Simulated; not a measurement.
{"formula": "CuIn2Se2S2", "space_group": "C2", "property": "band gap", "method": {"name": "HSE06, without phonons or spin–orbit coupling", "program": "dft", "known_error": "In our tests HSE06 and r²SCAN disagreed on which magnets are half-metals, as on Co₂MnSi and Co₂FeSi, and we have no test of one spin's gap against measurement."}, "notes": ["HSE06 exaggerates a metal's splitting of the spins, and can make a half-metal of one that really has no such gap, or no moments.", "The calculation keeps the crystal's symmetry, so it could miss a gap that needs orbitals or charges to order, or atoms to pair."], "caution": "Some of these results are doubtful; see the notes after them.", "structure": {"cell": {"a": 7.711, "b": 11.378, "c": 5.432, "beta": 134.5}, "sites": [["Cu", "2a", 0, 0, 0], ["In", "2a", 0, 0.5044, 0], ["In", "2b", 0, 0.7638, 0.5], ["Se", "4c", 0.201, 0.1389, 0.4629], ["S", "4c", 0.2452, 0.3812, 0.9608]], "relaxed_in": "r²SCAN+rVV10", "starting_structure": "a calculated one from the Open Quantum Materials Database"}, "values": {"band_gap_eV": 0.0, "gap_of_one_spin_eV": 1.99, "sizes_of_the_largest_moments_within_atomic_spheres_μB": {"Cu": 0.4, "Se": 0.13}}, "ground_state": {"method": "r²SCAN+rVV10", "program": "dft", "energy_above_hull_meV_per_atom": 88, "band_gap_eV": 0.0, "magnetic_order": "ferromagnetic", "kind_of_order_is_decided_in_this_method": false}, "notes_on_the_results": {"notes": ["The bands touch, cross or nearly do, so any gap is under 0.05 eV.", "The band edges aren't followed once the gap has closed, so how far the bands overlap or have crossed is unknown.", "It is a half-metal in HSE06: the majority spin has a gap of 1.99 eV, with the Fermi level about 0.2 eV above the gap's lower edge.", "In r²SCAN+rVV10 it isn't a half-metal.", "HSE06's run for the gap ends with other moments than the ground state's: the net moment per formula unit goes from 0.56 to 1.00 μB.", "The remaining notes are on the crystal's structure and ground state.", "The magnetic order is undecided, since the lowest states are too close to rank with confidence. DFT often gives a metal weak moments that the real one lacks, so this one's may not be real."]}, "run_times": {"this_property": ["HSE06 single point with band energies (7 atoms, 112 k-points, bands at 11 k-points, spin-polarised): 89 s on 16 vCPUs (AMD EPYC).", "PBEsol+U single point (7 atoms, 16 k-points, spin-polarised): 7 s on 4 vCPUs (AMD EPYC).", "HSE06 single point (7 atoms, 112 k-points, spin-polarised): 87 s on 16 vCPUs (AMD EPYC).", "Together these used 47 vCPU-minutes."]}}